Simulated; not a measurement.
{"formula": "CsNdTa2O7", "space_group": "P4/mmm", "property": "Bader charges", "method": {"name": "r²SCAN, with Bader's analysis of the density", "program": "our DFT code", "known_error": "In our tests on ten compounds of lanthanides with 4f in the core, our DFT code's charge on the lanthanide was 0.03 to 0.08 e higher than VASP's, and no other element's differed by more."}, "notes": ["Sites are numbered by element in the order of the structure's list, and are given only where an element's atoms differ by 0.05 e or more.", "A Bader charge is not an oxidation state: in a salt it's usually smaller, and in an alloy it also counts how the atoms share the space.", "Our own script averages the atoms' charges, and gives any maximum of the density on a bond between two like atoms of a non-metal or metalloid to those atoms.", "The values leave out spin–orbit coupling.", "The remaining notes are on the crystal's structure and ground state.", "Nd is calculated as trivalent, with its 4f electrons held in the core, so their moment and levels are left out. Its PAW file is pslibrary's, regenerated with an added f projector that was set by agreement with VASP.", "The gap in r²SCAN is usually too narrow, but the 4f levels that are left out, above all Pr's and Tb's, can really lie inside a wide gap, and make the real one narrower still.", "The ground state's values with spin–orbit coupling are our DFT code's without it, plus the changes that VASP finds in r²SCAN, since our DFT code can't add it with our PAW files that hold 4f electrons in the core."], "structure": {"cell": {"a": 3.882, "c": 11.376}, "sites": [["Cs", "1a", 0, 0, 0], ["Nd", "1b", 0, 0, 0.5], ["Ta", "2h", 0.5, 0.5, 0.3036], ["O", "1d", 0.5, 0.5, 0.5], ["O", "2h", 0.5, 0.5, 0.1467], ["O", "4i", 0, 0.5, 0.3417]], "relaxed_in": "r²SCAN", "starting_structure": "a calculated one from the Open Quantum Materials Database"}, "values": {"mean_charges_e": {"Cs": 0.9, "Nd": 2.26, "Ta": 2.98, "O": -1.3}, "charges_of_unlike_sites_e": {"O1": -1.42, "O2": -1.17, "O3": -1.34}, "mean_basin_volumes_Å3": {"Cs": 34.3, "Nd": 15.8, "Ta": 9.4, "O": 14.7}}, "ground_state": {"method": "r²SCAN", "program": "our DFT code", "energy_above_hull_meV_per_atom": 32, "magnetic_order_without_4f_moments": "none"}, "run_times": {"this_property": ["Our DFT code, r²SCAN single point with Bader charges (11 atoms, 256 k-points): 17 s on 4 vCPUs (AMD EPYC)."]}}